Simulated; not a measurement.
{"formula": "HfCo4Ir", "space_group": "F-43m", "property": "optical response and colour of a metal", "method": {"name": "r²SCAN", "program": "dft", "known_error": "In our tests on 21 metals, its reflectance near 633 nm missed the measured one by 4 percentage points in the median, but by 19 to 28 in copper, TiN and AuAl₂, and in an earlier test by 38 in VN."}, "notes": ["The spectrum is that of independent particles, without local fields or spin–orbit coupling. The free electrons' damping isn't calculated, but taken as 0.1 eV. The transitions between bands are smeared by 0.1 eV, and their lifetimes, which would smooth peaks and dips, are left out.", "A reflectance is a flat surface's at normal incidence, and the colour is that of its mirror reflection in daylight. They and ε are means over polarisations. The film is free-standing and has that mean ε, and the sunlight is AM1.5G. The sphere is far smaller than the wavelength, and a value for a range is a mean over photon energy. The dip is the lowest clear local minimum from 390 to 750 nm, and its place is only rough.", "These are the figures of the magnetic order that is given, and can change much with that order. The plasma energy and colour can be far off if the moments are false.", "The lowest plasmon is taken as the first energy at which ε₁ rises through zero with an ε₂ under 2, or under 5 if that zero is sharp. The strongest peak of energy loss can lie far higher. Over 8 eV ε₁ often grazes zero, so the plasmon can be many eV wide, and another zero could have counted. Its energy hasn't been tested against measurement.", "The remaining notes are on the crystal's structure and ground state.", "r²SCAN puts the magnetic metals Cr, Fe and Co too low in energy beside many of their compounds, so one that has been made can seem unstable, most of all where that element is among its competing phases.", "r²SCAN can give a metal moments that are too large, or that the real one lacks, and can choose the wrong order."], "structure": {"cell": {"a": 6.737}, "sites": [["Hf", "4a", 0, 0, 0], ["Co", "16e", 0.6252, 0.6252, 0.6252], ["Ir", "4c", 0.25, 0.25, 0.25]], "relaxed_in": "r²SCAN", "starting_structure": "a calculated one from the Alexandria database"}, "values": {"unscreened_plasma_energy_of_free_electrons_eV": 3.21, "lowest_plasmon_eV": 17.58, "interband_onset_eV": null, "reflectance_percent": {"450 nm": 55, "550 nm": 51, "633 nm": 59, "650 nm": 61}, "permittivity_at_633_nm": {"ε1": -5.3, "ε2": 20}, "dip_in_reflectance": {"wavelength_nm": 520, "reflectance_percent": 51}, "interband_ε2": {"0.5 eV": 119, "0.75 eV": 82, "1 eV": 64, "1.25 eV": 33, "1.5 eV": 35, "2 eV": 19, "3 eV": 22, "5 eV": 7.5}, "plasmonic_quality_−ε1/ε2_at_633_nm": 0.26, "colour_CIELAB": {"L*": 78, "a*": 6, "b*": -2, "C*": 6}, "sunlight_absorbed_by_an_opaque_piece_percent": 37, "daylight_through_a_10_nm_film_percent": 23, "absorption_of_a_small_sphere_in_water_um2_per_um3": {"400 to 700 nm": 12, "700 to 1350 nm": 3.8}, "mean_interband_ε2_from_800_to_2500_nm": 62}, "ground_state": {"method": "r²SCAN", "program": "dft", "energy_above_hull_meV_per_atom": 65, "magnetic_order": "ferromagnetic"}, "notes_on_the_results": {"notes": ["The mean ε₁ first rises through zero at 0.25 eV, but with an ε₂ of 167 that is too damped to count as a plasmon. The lowest zero that is sharp, or has little loss, is the plasmon at 17.58 eV.", "Up to 8 eV, the mean ε₂ of the transitions between bands has a local peak of 23 at 2.8 eV. It is already over 1 at 0.3 eV, the lowest energy that is looked at, so no onset is given. A clear window, in which it stays under 1 just above the plasmon, is looked for only where the plasmon lies under 5 eV.", "The absorption of a small sphere of it in water has no strong, clear peak between 0.5 and 5 eV, but rises to 71 μm² per μm³ by 5 eV. The sphere's plasmon needs ε₁ near −3.5 and a small ε₂."]}, "run_times": {"this_property": ["r²SCAN single point with independent-particle optics (6 atoms, 11×11×11 k-mesh, 115 bands, k·p interpolation between the k-points, spin-polarised): 1.7 min on 4 vCPUs (AMD EPYC)."]}}